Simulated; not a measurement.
{"formula": "Mg2Ti4O9", "space_group": "P-3c1", "property": "a calculation that gave no result", "of": {"calculation": "magnetocrystalline anisotropy", "settings": {"functional": "r2SCAN", "self-consistent": false}}, "method": {"name": "magnetocrystalline anisotropy, for the crystal as relaxed in r²SCAN+U (U = 1.4 eV on Ti)", "program": "dft"}, "notes": ["The remaining notes are on the crystal's structure and ground state.", "r²SCAN+U can choose the wrong magnetic order, or give one to a crystal that really has none.", "A U can give moments to a compound with one d electron that really has none, as it does the metal SrVO₃, and VO₂, whose ions really pair."], "structure": {"cell": {"a": 5.116, "c": 13.633}, "sites": [["Mg", "4c", 0, 0, 0.1476], ["Ti", "4d", "1/3", "2/3", 0.016], ["Ti", "4d", "1/3", "2/3", 0.3143], ["O", "6f", 0.3173, 0, 0.25], ["O", "12g", 0.0198, 0.3667, 0.9184]], "relaxed_in": "r²SCAN+U (U = 1.4 eV on Ti)", "starting_structure": "a calculated one from the Alexandria database"}, "ground_state": {"method": "r²SCAN+U", "program": "dft", "energy_above_hull_meV_per_atom": 25, "magnetic_order": "ferromagnetic"}, "notes_on_the_results": {"notes": ["The anisotropy is not settled, since r²SCAN loses the gap that the crystal has in its ground state; and since the spins' response to spin–orbit coupling could not be solved in second variation. The finest k-mesh has 144 points, with a smearing of 0.1 eV."]}, "run_times": {"this_calculation": ["r²SCAN single point with force-theorem magnetic anisotropy, stopped by an error (30 atoms, 54 k-points, spin-polarised): 42 s on 16 vCPUs (AMD EPYC).", "r²SCAN single point (30 atoms, 54 k-points, spin-polarised): 55 s on 4 vCPUs (AMD EPYC).", "r²SCAN single point (30 atoms, 144 k-points, spin-polarised): 29 s on 16 vCPUs (AMD EPYC).", "pymatgen, Ewald sums of magnetic dipoles: 1 s on 4 vCPUs (AMD EPYC).", "Together these used 23 vCPU-minutes."]}}